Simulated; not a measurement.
{"formula": "LaPdAl", "space_group": "Pbcm", "property": "plasma frequency and Fermi velocity", "method": {"name": "r²SCAN", "program": "The DFT code and BoltzTraP2 26.3.1", "known_error": "In our tests on 28 metals, its plasma frequencies missed the measured ones by 13% in the median and were mostly too high, most of all in the magnets Fe and FeSn, at 1.7 and 2.6 times the measured."}, "notes": ["BoltzTraP2 interpolated the bands from 918 irreducible k-points. The sums over the Fermi surface are at 300 K, without spin–orbit coupling. The plasma frequency is Drude's, unscreened. All electrons are taken to have one mean free path λ, which isn't calculated. Correlations that make electrons heavier are left out."], "caution": "The crystal's structure or ground state is in some doubt; see the notes after the results.", "values": {"plasma_frequency_eV": 2.93, "rms_fermi_velocity_1e5_m_per_s": 3.08, "resistivity_times_mean_free_path_1e-16_ohm_m2": 19.2, "lowest_plasma_frequency_eV": 2.52, "highest_plasma_frequency_eV": 3.34, "resistivity_times_mean_free_path_along_best_axis_1e-16_ohm_m2": 15.1, "resistivity_times_mean_free_path_along_worst_axis_1e-16_ohm_m2": 24.5}, "structure": {"cell": {"a": 5.847, "b": 8.08, "c": 5.569}, "sites": [["La", "4d", 0.1447, 0.1017, 0.25], ["Pd", "4d", 0.3748, 0.4622, 0.25], ["Al", "4c", 0.6339, 0.25, 0]], "relaxed_in": "r²SCAN", "starting_structure": "a calculated one from the Alexandria database"}, "ground_state": {"method": "r²SCAN", "program": "dft", "energy_above_hull_meV_per_atom": 38, "magnetic_order": "none"}, "notes_on_the_results": {"notes": ["The plasma frequency is 3.34 eV along c, 2.87 along b and 2.52 along a, with a root mean square of 2.93. On their own k-mesh, these sums have 0.76 states per eV and atom at the Fermi level.", "The resistivity times λ is 15.1 × 10⁻¹⁶ Ω m² along c, 20.3 along b and 24.5 along a, with a harmonic mean of 19.2.", "The remaining notes are on the crystal's structure and ground state.", "The crystal lies 38 meV per atom above another structure of this formula, one built by analogy with a form of SmPdAl, in space group Pnma."]}, "run_times": {"this_property": ["r²SCAN single point with band energies, 7 runs (12 atoms, 200 k-points): from 13 s (bands at 148 k-points) to 53 s (bands at 918 k-points) on 16 vCPUs (Intel Xeon), summing to 3.2 min.", "BoltzTraP2, band interpolation and Boltzmann transport, 4 runs (12 atoms, 8 bands): from 2 s (60 irreducible k-points) to 6 s (918 irreducible k-points) on 4 vCPUs (AMD EPYC), summing to 14 s.", "Together these used 53 vCPU-minutes."]}}